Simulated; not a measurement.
{"formula": "Rb3Nb2AsSe11", "space_group": "Cc", "property": "the paramagnet's gap, local moments and mass enhancement, from its d electrons' repulsion", "method": {"name": "DFT+DMFT, starting from the crystal as relaxed in r²SCAN+rVV10", "program": "w2dynamics 1.1.5; Quantum ESPRESSO 7.5; TRIQS 4.0.2", "settings": {"double_counting": "fixed", "kelvin": 600, "anion_u": true}, "run_in": "r²SCAN+DMFT at 600 K with a fixed double counting", "by_quantity": ["band gap: r²SCAN+DMFT at 600 K with a fixed double counting, paramagnetic"], "in_general": "Dynamical mean-field theory solves open d shells' density–density repulsion by quantum Monte Carlo, without magnetic order, spin–orbit coupling or correlations between atoms. It starts from DFT, with a fixed U lowering anions' p levels. U is from linear response (±0.5 eV), and J 70% of the atom's. Gaps are mostly within 1 eV of measurement (Fe₂O₃'s is nearly doubled), γ within about threefold. Some Mott insulators stay metallic. Its bands are r²SCAN's, or PBEsol's if that loop fails, lets a d count run away or loses a high spin. In our tests its gaps on r²SCAN's and PBEsol's bands differed by up to about 0.8 eV, either way. On r²SCAN's its γ was lower in 9 of 10 metals, typically by 15%, and so further below measurement in 8. On r²SCAN's bands over a third of the high-spin oxides of Mn, Fe and Co didn't settle, and so got no values. On PBEsol's, the fluoride MnF₂'s gap is 2 to 4 eV too narrow. Quantum ESPRESSO gives the bands and U. TRIQS gives the orbitals and lattice sums, and w2dynamics the Monte Carlo, which TRIQS repeats. Our own scripts run the loop, fit the self-energy, and derive gaps, masses and γ.", "caveats": ["A broad band may give none, though it holds many states. The gap is found from a self-energy that is continued from imaginary frequencies, so gaps that differ by under about 0.4 eV may differ only by noise.", "Hund's coupling, the double counting and the use of a U on anions were chosen here to suit measured gaps, masses and heat capacities, perhaps including this crystal's."]}, "values": {"paramagnet's_state_by_DMFT_(insulator_semimetal_bad_metal_damped_metal_or_Fermi_liquid)": "insulator", "paramagnet's_gap_by_DMFT_in_eV": 1.8, "magnetic_ions'_share_of_the_states_at_the_poorer_edge_of_the_gap_by_DMFT_taken_as_0_if_there_is_no_gap_or_a_wide_band_sets_it_in_%": 0, "mass_enhancement_by_DMFT": null, "electronic_heat_capacity_coefficient_γ_by_DMFT_per_formula_unit_in_mJ/(mol_K²)": null, "paramagnet's_largest_lasting_local_moment_along_one_axis_by_DMFT_in_μB": 0.1, "largest_instantaneous_local_moment_along_one_axis_by_DMFT_in_μB": 1.63}, "structure": {"cell": {"a": 15.099, "b": 13.216, "c": 10.045, "beta": 99.97}, "sites": [["Rb", "4a", 0, 0.0676, 0], ["Rb", "4a", 0.1114, 0.4211, 0.7562], ["Rb", "4a", 0.2482, 0.0783, 0.6703], ["Nb", "4a", 0.1993, 0.2283, 0.2735], ["Nb", "4a", 0.3822, 0.2957, 0.0871], ["As", "4a", 0.4641, 0.1577, 0.8219], ["Se", "4a", 0.0334, 0.168, 0.6738], ["Se", "4a", 0.0882, 0.3101, 0.0775], ["Se", "4a", 0.1176, 0.343, 0.4311], ["Se", "4a", 0.1298, 0.0792, 0.3315], ["Se", "4a", 0.2028, 0.2056, 0.0145], ["Se", "4a", 0.296, 0.4635, 0.0263], ["Se", "4a", 0.3052, 0.4059, 0.2493], ["Se", "4a", 0.3307, 0.2514, 0.4792], ["Se", "4a", 0.3679, 0.1613, 0.2927], ["Se", "4a", 0.3948, 0.3198, 0.8294], ["Se", "4a", 0.3943, 0.1, 0.0102]], "relaxed_in": "r²SCAN+rVV10", "starting_structure": "a measured one from the Crystallography Open Database"}, "notes_on_the_results": {"notes": ["DFT+DMFT of the paramagnet at 600 K, by w2dynamics and TRIQS on Quantum ESPRESSO's r²SCAN bands without spin (with a GGA's pseudopotentials). A fixed U, from linear response in other compounds, acts on the p shells: 2 eV on As and 3 eV on Se. The d shells have U from linear response in PBEsol and J at 70% of the free atom's: 2.9 and 0.48 eV for Nb1; 2.9 and 0.48 eV for Nb2. The double counting is fixed at the bands' own d counts, which holds the shells near those, in place of the density's feedback.", "The paramagnet is an insulator, with a gap of 1.8 eV, where the bands have a gap of 1.8 eV. In their nearest 0.5 eV, the main bodies of states are 2% Nb1 d and 3% Nb2 d on the filled side and 32% Nb1 d and 25% Nb2 d on the empty one.", "Nb1's d shell holds 3.64 electrons with its share of the bonds (3.67 in the bands), and that number fluctuates by ±1.15. Electrons in each orbital: 0.64; 0.65; 0.77; 0.79; 0.79.", "Nb1's moment is 1.63 μB at any instant, as a root mean square along one axis, and 0.00 μB of that lasts rather than being screened. Its d states peak at about −2.5, +1.3 and +3.0 eV from the middle of the gap.", "Nb2's d shell holds 3.60 electrons with its share of the bonds (3.63 in the bands), and that number fluctuates by ±1.14. Electrons in each orbital, lowest level first: 0.62; 0.68; 0.69; 0.79; 0.82.", "Nb2's moment is 1.63 μB at any instant, as a root mean square along one axis, and 0.05 μB of that lasts rather than being screened. Its d states peak at about −2.6, +1.4 and +3.1 eV from the middle of the gap. Peaks that lie over 1 eV away are rough, and may merge. A broad band may give none, though it holds many states. The gap is found from a self-energy that is continued from imaginary frequencies, so gaps that differ by under about 0.4 eV may differ only by noise."]}, "run_times": {"this_calculation": ["Quantum ESPRESSO, DFPT@PBEsol linear-response Hubbard U with its ground state (34 atoms, 2 perturbed atoms, coarse k- and q-meshes): 57 min on 16 vCPUs (AMD EPYC)."]}}